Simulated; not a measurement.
{"formula": "RbCd4As3", "space_group": "R-3m", "property": "Seebeck coefficient against doping and temperature", "of": {"carriers": "holes"}, "method": {"name": "Boltzmann equation at a constant relaxation time, on r²SCAN's bands with spin–orbit coupling and without rVV10", "program": "The DFT code and BoltzTraP2 26.3.1", "known_error": "In our tests on six undoped semimetals at 300 K, it had the wrong sign in four, and missed the measured coefficients by 9 to 177 μV/K. In later tests with the DFT code on ScAs and WSi₂, whose bands overlap by over 1 eV, it had the right signs, and missed their small coefficients by up to 7 μV/K. In our tests on 18 doped crystals with gaps under 1 eV in r²SCAN, it missed 76 measured coefficients by 24 μV/K in the median, and nine in ten by under 100. Our checks add no k-points between the lines that a note describes, so a value can occasionally be off by several times what they show, above all where many bands cross near an edge, as in a supercell."}, "notes": ["The undoped values hang on the gap, and the coefficient above all on the assumption that electrons and holes have the same relaxation time.", "Each mass is that of one parabolic band with as many holes and the same conductivity or Seebeck coefficient. Those are of the holes alone, and count the undoped crystal's own among them.", "While one sign of carrier conducts, the coefficient depends on how the relaxation time changes with energy, and not on its length. The second set of values has scattering in proportion to the density of states, which in doped crystals missed measurements by more, nearly always falling short, and sometimes had the wrong sign.", "Doping only moves the Fermi level in the static crystal's bands, which is crude at 10²¹ per cm³. Phonon drag and polarons are left out, and whether the crystal can be so doped or so heated isn't calculated.", "The remaining notes are on the crystal's structure and ground state.", "A real form can lie above another if it is made at high pressure or temperature. DFT can also misrank two forms, as r²SCAN puts rutile above anatase, and hcp Co above bcc."], "caution": "Some of these results are doubtful; see the notes after them.", "values": {"net_doping_per_cm3": [1e+18, 1e+19, 1e+20, 1e+21], "seebeck_coefficient_microvolt_per_K": {"300 K": [-85, 25, 87, 30], "600 K": [-77, -55, 112, 63], "900 K": [-67, -57, 71, null]}, "seebeck_coefficient_with_scattering_by_density_of_states_microvolt_per_K": {"300 K": [-158, -140, 36, 3], "600 K": [-138, -147, -90, 13], "900 K": [-114, -121, -142, 14]}, "seebeck_coefficient_by_axis_microvolt_per_K": {"a": {"300 K": [-95, 12, 89, 30], "600 K": [-82, -62, 111, 62], "900 K": [-71, -62, 65, 92]}, "c": {"300 K": [196, null, null, null], "600 K": [178, null, null, null], "900 K": [143, 158, 171, null]}}, "conductivity_over_relaxation_time_1e18_per_ohm_m_s": {"300 K": [1.4, 1.2, 4.4, 32], "600 K": [4.0, 3.6, 4.6, 31], "900 K": [6.7, 6.3, 6.0, 29]}, "conductivity_over_relaxation_time_by_axis_1e18_per_ohm_m_s": {"a": {"300 K": [2.0, 1.7, 6.0, 45], "600 K": [5.8, 5.2, 6.4, 44], "900 K": [9.8, 9.3, 8.6, 42]}, "c": {"300 K": [0.15, null, null, null], "600 K": [0.27, null, null, null], "900 K": [0.4, 0.43, 0.93, null]}}, "undoped_seebeck_coefficient_microvolt_per_K": {"300 K": -95, "600 K": -78, "900 K": -68}, "undoped_seebeck_coefficient_with_scattering_by_density_of_states_microvolt_per_K": {"300 K": -157, "600 K": -137, "900 K": -114}, "undoped_seebeck_coefficient_by_axis_microvolt_per_K": {"a": {"300 K": -104, "600 K": -84, "900 K": -72}, "c": {"300 K": 192, "600 K": 176, "900 K": 141}}, "undoped_conductivity_over_relaxation_time_1e18_per_ohm_m_s": {"300 K": 1.4, "600 K": 4.0, "900 K": 6.7}, "undoped_conductivity_over_relaxation_time_by_axis_1e18_per_ohm_m_s": {"a": {"300 K": 2.1, "600 K": 5.9, "900 K": 9.8}, "c": {"300 K": 0.14, "600 K": 0.27, "900 K": 0.39}}, "undoped_carriers_of_each_sign_per_cm3": {"300 K": 5.1e+18, "600 K": 1.6e+19, "900 K": 3.1e+19}, "fermi_level_below_the_valence_band_top_eV": {"300 K": [-0.03, 0.0, 0.08, 0.35], "600 K": [-0.06, -0.04, 0.06, 0.34], "900 K": [-0.09, -0.08, 0.02, 0.32]}, "conductivity_mass_in_electron_masses": {"300 K": [0.47, 0.48, 0.64, 0.89], "600 K": [0.63, 0.64, 0.71, 0.92], "900 K": [0.73, 0.73, 0.77, 0.96]}, "seebeck_mass_in_electron_masses": {"300 K": [0.7, 0.7, 0.69, 1.0], "600 K": [0.76, 0.76, 0.81, 1.1], "900 K": [0.86, 0.86, 0.9, null]}, "highest_power_factor_over_relaxation_time_1e10_W_per_m_K2_s": {"300 K": 4.3, "600 K": 14, "900 K": null}, "doping_at_that_power_factor_per_cm3": {"300 K": 4e+20, "600 K": 5e+20, "900 K": null}, "seebeck_coefficient_at_that_power_factor_microvolt_per_K": {"300 K": 54, "600 K": 89, "900 K": null}, "with_a_coefficient_of_at_least_100_microvolt_per_K": {"highest_power_factor_over_relaxation_time_1e10_W_per_m_K2_s": {"300 K": 3.4, "600 K": 13, "900 K": null}, "doping_at_that_power_factor_per_cm3": {"300 K": 7e+19, "600 K": 4e+20, "900 K": null}, "seebeck_coefficient_at_that_power_factor_microvolt_per_K": {"300 K": 102, "600 K": 101, "900 K": null}}, "gap_of_these_bands_eV": 0.01}, "structure": {"cell": {"a": 4.483, "c": 36.836}, "sites": [["Rb", "3a", 0, 0, 0], ["Cd", "6c", 0, 0, 0.1976], ["Cd", "6c", 0, 0, 0.4134], ["As", "3b", 0, 0, 0.5], ["As", "6c", 0, 0, 0.2695]], "relaxed_in": "r²SCAN+rVV10", "starting_structure": "a measured one from the Crystallography Open Database"}, "ground_state": {"method": "r²SCAN+rVV10", "program": "dft", "energy_above_hull_meV_per_atom": 6, "magnetic_order": "none"}, "notes_on_the_results": {"notes": ["The undoped crystal's own electrons and holes change the coefficient by 10 μV/K or more up to 10¹⁹ per cm³ at 300 K, up to 10²⁰ at 600 K and up to 10²⁰ at 900 K, and the second set's often at heavier doping and lower temperature too. Those values, of which some even have their sign reversed, hang on the gap, and on giving electrons and holes the same relaxation time. r²SCAN usually makes a gap too narrow.", "The bands have a gap of 0.01 eV, against a gap or overlap of under 0.05 eV without spin–orbit coupling. A narrow gap or an overlap can change much with the method, and these results with it.", "The sums count the calculated bands' states within 1.2 eV of the band edges, with BoltzTraP2's limit on the Fermi function's argument (fd._FD_XMAX) set to 60. For the second set, our script finds the mean squared velocity at each energy in bins of 0.005 meV, on up to eight randomly shifted k-meshes.", "BoltzTraP2 interpolated the bands from 935 k-points that symmetry leaves distinct, and misses further points near the edges by about 1 meV. The crystal's lattice planes lie up to 12.3 Å apart, so each k-point near a band edge was put on a line of 16 across the zone, at right angles to those planes. As a check, the sums were repeated with lines of half as many, and with a Fourier series that is smoother from one line to the next, and on a coarser mesh of the interpolated bands, each time with other random shifts. That changes the given tables of Seebeck coefficients and conductivities by 5% or less, with a coefficient's size taken as at least 86 μV/K and at most 500. Any that it changes by over 5%, or doesn't give, is null, as is an axis's coefficient wherever its conductivity is. So is any mass or power factor that rests on one, or itself changes by over 10%, or whose best doping isn't settled.", "If the real crystal has a gap, even HSE06 may leave it too narrow or closed, since the structure was relaxed without one, which can move the bonds that set it.", "The values without an axis are for grains of all orientations side by side. It can conduct under 5% as well along c as it does at best, so the coefficient there is of little use, and a few carriers of the other sign can set it.", "The highest power factor is sought among the dopings of 10¹⁷ to 10²¹ per cm³ that give the coefficient the carriers' own sign, and leave the Fermi level within 0.5 eV of the gap. At 300 and 600 K its coefficient is under 100 μV/K in size, so the carriers' own conduction of heat would leave a poor thermoelectric.", "The remaining notes are on the crystal's structure and ground state.", "The crystal lies 6 meV per atom above another structure of this formula, one from our own calculations in space group Cmcm.", "The ground state's bands, in r²SCAN+rVV10, touch or overlap only slightly, and that functional can close a real gap."]}, "run_times": {"this_property": ["r²SCAN single point, 2 runs (8 atoms): 5 s (50 k-points) and 14 s (432 k-points) on 4 vCPUs (AMD EPYC).", "r²SCAN single point with band energies, 2 runs (8 atoms, 338 k-points): 13 s (bands at 111 k-points) and 16 s (bands at 438 k-points) on 16 vCPUs (AMD EPYC).", "r²SCAN single point with band energies, 2 runs (8 atoms, 338 k-points): 9 s (bands at 6 k-points) and 14 s (bands at 10 k-points) on 4 vCPUs (AMD EPYC).", "r²SCAN+SOC single point with band energies, 4 runs (8 atoms, 338 k-points): from 14 s (bands at 24 k-points) to 22 s (bands at 85 k-points) on 16 vCPUs (AMD EPYC), summing to 67 s.", "r²SCAN+SOC single point with band energies, 3 runs (8 atoms, 338 k-points, bands at 247 k-points): 52 s to 3.2 min each on 16 vCPUs (Intel Xeon), summing to 5.2 min.", "BoltzTraP2, band interpolation and Boltzmann transport, 4 runs (8 atoms, 10 bands): from 39 s (483 irreducible k-points) to 71 s (935 irreducible k-points) on 4 vCPUs (AMD EPYC), summing to 3.2 min.", "Together these used 2.1 vCPU-hours."]}}